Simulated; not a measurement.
{"formula": "TlBe2F5", "space_group": "C2/c", "property": "refractive index and optical absorption", "method": {"name": "r²SCAN with spin–orbit coupling, by independent particles, with the shift that would give HSE06's gap without the coupling, and without excitons, local fields or phonons", "program": "dft", "known_error": "In our tests it missed 15 measured gaps of compounds of Tl, Pb or Bi by 0.4 eV on average, mostly too low, and eight refractive indices were 4% too high."}, "notes": ["Each transition is smeared by 0.1 eV, which limits how well an onset is placed.", "In our tests on five halides of Tl or Pb, HSE06's gap with the coupling was 0.4 to 1.0 eV narrower than the measured one.", "The remaining notes are on the crystal's structure and ground state.", "Without spin–orbit coupling, the gap in r²SCAN of a halide of Tl or Pb is typically about 10% too narrow.", "With spin–orbit coupling a gap in r²SCAN is usually too narrow, so it needn't be nearer the real one than the gap without."], "structure": {"cell": {"a": 8.053, "b": 4.634, "c": 12.253, "beta": 91.19}, "sites": [["Tl", "4a", 0, 0, 0], ["Be", "8f", 0.1675, 0.4791, 0.2034], ["F", "4e", 0, 0.5907, 0.25], ["F", "8f", 0.1701, 0.4948, 0.5815], ["F", "8f", 0.1892, 0.1564, 0.2398]], "relaxed_in": "r²SCAN", "starting_structure": "a calculated one from the Materials Project"}, "values": {"refractive_index_at_long_wavelengths": 1.54, "electronic_permittivity": 2.36, "refractive_index_at_589_nm": 1.56, "birefringence_at_long_wavelengths": 0.007, "birefringence_at_589_nm": 0.007, "abbe_number": 42, "onset_of_direct_absorption_at_1_per_μm_eV": 6.39, "onset_above_band_gap_eV": 0.65, "onset_of_direct_absorption_at_10_per_μm_eV": 6.4, "direct_absorption_at_589_nm_per_μm": 0, "efficiency_of_an_ideal_solar_cell_0.5_μm_thick_by_direct_absorption_percent": 0.0}, "ground_state": {"method": "r²SCAN", "program": "dft", "energy_above_hull_meV_per_atom": 3, "magnetic_order": "none"}, "notes_on_the_results": {"notes": ["Every transition is moved up by 0.78 eV, which without the coupling would make the least direct gap 6.81 eV, as in HSE06. The coupling narrows r²SCAN's least direct gap by 0.42 eV, to 5.61 eV, which the shift makes 6.39 eV. It narrows r²SCAN's band gap by 0.21 eV, and the same change turns the 5.95 eV in HSE06 into 5.74 eV.", "Up to 13 eV, the mean ε₂, smoothed, has peaks of 4.5 at 6.7 eV, 3.5 at 7.8 eV and 2.1 at 9.4 eV.", "Without the coupling, by the same functional and shift, absorption would reach 1 per μm at 6.81 eV, which is 0.86 eV above its band gap of 5.95 eV; the index at 589 nm would be 1.55; the Abbe number would be 45.4; a film's efficiency would be 0.0%.", "The remaining notes are on the crystal's structure and ground state.", "The crystal's relaxation began in space group P2/c with 32 atoms in the primitive cell, and ended within 0.03 Å of the higher symmetry of space group C2/c."]}, "run_times": {"this_property": ["r²SCAN single point (16 atoms, 50 k-points): 22 s on 4 vCPUs (AMD EPYC).", "r²SCAN single point (16 atoms, 192 k-points): 7 s on 16 vCPUs (AMD EPYC).", "HSE06 single point with band energies (16 atoms, 30 k-points, bands at 5 k-points): 17 s on 16 vCPUs (AMD EPYC).", "r²SCAN+SOC single point with band energies (16 atoms, 50 k-points, with a search for the band edges over many further k-points): 10 s on 16 vCPUs (AMD EPYC).", "r²SCAN+SOC single point with independent-particle optics (16 atoms, 72 k-points, 1,944-point k-mesh for the optics, 106 empty bands): 16 min on 32 vCPUs (AMD EPYC).", "r²SCAN single point with independent-particle optics (16 atoms, 72 k-points, 1,944-point k-mesh for the optics, 53 empty bands): 2.1 min on 16 vCPUs (AMD EPYC).", "r²SCAN single point with independent-particle optics (16 atoms, 72 k-points, 53 empty bands): 20 min on 4 vCPUs (AMD EPYC).", "Together these used 11 vCPU-hours."]}}